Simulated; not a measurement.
{"material": "amorphous InGaZnO₄", "defect": "interstitial Li", "method": "These results are calculated by density functional theory, in the hybrid HSE06 unless a key names another functional. The film is modelled by 6 periodic cells, with no surface, which were chosen from 8 for a low energy and a wide gap. First the learned potential PET-MAD-S 1.6 quenched them from the melt at about 60 K/ps, with springs to keep hot anions from pairing. r²SCAN then aged each by keeping whichever of over 100 local disturbances lowered it, and r²SCAN+rVV10 relaxed it to zero stress. Plain r²SCAN then relaxed its atoms once more. Each site is a random hollow of a cell. The film only relaxes about the defect, and isn't melted or annealed with it, so an impurity that was there during growth may be bonded otherwise. The search can move the defect by a bond or more, and to another place at each charge. Our plane-wave PAW DFT code relaxed each charge at fixed volume and spin, first in r²SCAN (500 eV) from distorted starts and from the neighbouring charges' structures, and then in HSE06 (450 eV) from the best of those, at the k-point (¼, ¼, ¼), with Γ too for the band edges. Spin–orbit coupling and zero-point motion are left out. Charged cells have Kumagai and Oba's correction, and vertical levels that of Gake et al., both in our own code, with the film's dielectric constants from perturbation theory in r²SCAN, at Γ in one to three of its cells.", "known_error": "In our tests, mostly on vacancies, H and main-group guests in oxides and nitrides, a site's thermodynamic level in HSE06 moved by 0.05 eV in VASP at the same structures (root mean square), by 0.2 in a cell four times as large, and by 0.2 with 60% more starts, which moved a mean of six sites by 0.1. Most hardly moved, and a few by 1 eV or more. Those starts moved HSE06's vertical levels by 0.4 eV, and formation energies in both HSE06 and r²SCAN by 0.2, apart from two sites in Si₃N₄. Where we compared them, HSE06's gaps of such cells lay from about 1.5 eV under measured ones (SiO₂ and AlN) to about 1 over (Nb₂O₅), so whether a level near an edge is in a real film's gap isn't settled.", "check_against_measurements": "In HSE06, eleven vertical levels in amorphous oxides were 0.9 eV from measured absorption, photoemission and detrapping energies (root mean square), which misses our bar of 0.6, though an absorption also has the attraction that these leave out. The error in a change was 1.2 eV, against 2.1 for predicting none. HSE06's thermodynamic levels in two silicate glasses failed against redox potentials in melts: under 80% of pairs were in order, and changes were worse than predicting none. A melt compensates each charge and these cells don't, and the errors follow the defect's charge, by about 1 eV for each unit.", "definitions": "A level is the Fermi level at which two relaxed charges are equal in energy, whatever barrier lies between them. A vertical level keeps the atoms of its first charge, and has no attraction between electron and hole. Each method's edges are its own highest filled and lowest empty levels of the same cell with nothing added. They can be tail states, and they and the film's own traps can lie on the miscoordinated atoms that a fast quench leaves. U is the level at which a charge gains an electron less that at which it loses one. It is given only at sites where every carrier is on or beside the defect, and the spin on the Li changes in both steps with no bond between anions made or broken, so its mean needn't be the difference of the mean levels. A carrier counts as spread if under about half of it lies in a sphere of 15 atoms' volume. So small a cell can't hold a shallow, hydrogen-like state. A state with no unpaired electron is spin-restricted. Each method has its own state of each charge, which is the lowest that it found, except that one with a spread carrier has to be 0.7 eV lower to count, and one with a carrier trapped elsewhere 0.5 eV. Charges that weren't tried can be lower, as the film itself can trap further carriers. A bond is any contact within 0.45 Å of the covalent radii's sum that no third atom bridges at over 80°. Formation energies have the Fermi level at the method's own valence edge, and exchange atoms with bcc Li. They leave out what the glass itself gained, where undoing the defect shows a gain. If the Li held all the change, its formal valence would be the charge. An atom's spin or share is that in its Voronoi cell.", "charges_tried": ["+1", "0"], "site": "1 of 6", "place_angstrom": [0.14, 7.32, 4.57], "the_host_cells_atoms_by_number_of_bonds_in_r2scan": {"Ga": {"4": 6, "5": 8, "6": 1}, "In": {"5": 6, "6": 9}, "O": {"2": 1, "3": 20, "4": 38, "5": 1}, "Zn": {"4": 11, "5": 3, "6": 1}}, "structure_before_relaxing_made_from_the_r2scan_host": {"lattice_angstrom": [[10.942, -0.154, -0.306], [-0.154, 10.827, 0.158], [-0.302, 0.157, 10.75]], "positions_angstrom": {"Ga1": [3.92, 10.62, 8.98], "Ga2": [4.67, 2.75, 1.48], "Ga3": [8.18, 0.43, 5.32], "Ga4": [5.01, 9.77, 6.33], "Ga5": [0.41, 10.18, 9.8], "Ga6": [4.98, 7.7, 8.51], "Ga7": [7.88, 6.59, 10.1], "Ga8": [2.89, 10.76, 1.01], "Ga9": [5.82, 5.01, 3.67], "Ga10": [0.45, 5.38, 10.34], "Ga11": [8.26, 3.6, 6.56], "Ga12": [8.92, 6.56, 2.73], "Ga13": [6.26, 7.88, 3.9], "Ga14": [7.44, 6.81, 6.64], "Ga15": [8.37, 9.06, 1.46], "In16": [-0.2, 1.94, 5.29], "In17": [5.55, 2.37, 5.08], "In18": [5.66, 10.84, 2.97], "In19": [5.35, 5.43, 0.11], "In20": [1.69, 7.91, 7.05], "In21": [1.86, 0.28, 6.72], "In22": [2.35, 1.67, 3.27], "In23": [3.07, 6.03, 2.58], "In24": [0.12, 4.09, 2.6], "In25": [2.75, 7.51, -0.29], "In26": [2.45, 4.02, 5.53], "In27": [0.57, 8.9, 2.4], "In28": [7.82, 9.44, 8.82], "In29": [8.68, 3.73, 10.2], "In30": [10.15, 1.23, 0.97], "O31": [9.84, 9.07, 9.24], "O32": [10.08, 5.34, 3.38], "O33": [4.79, 6.64, 4.02], "O34": [7.09, 9.92, 10.76], "O35": [3.82, 6.34, 9.24], "O36": [3.52, 3.52, 7.54], "O37": [9.29, 3.31, 8.1], "O38": [1.39, 9.42, 11.23], "O39": [9.79, 8.13, 3.26], "O40": [4.58, 4.26, 5.17], "O41": [9.6, 5.67, 9.81], "O42": [1.33, 4.12, 9.21], "O43": [6.87, 3.57, 4.03], "O44": [8.33, 0.29, 7.45], "O45": [0.33, 1.56, 7.42], "O46": [2.93, 1.9, 1.26], "O47": [1.66, 6.07, 0.93], "O48": [4.3, 7.04, 1.15], "O49": [4.81, 9.42, 4.46], "O50": [6.53, 3.07, 7.01], "O51": [3.78, 11.0, 7.17], "O52": [2.11, 4.25, 3.4], "O53": [8.77, 2.26, 5.42], "O54": [2.21, -0.34, 2.62], "O55": [9.93, 10.03, 1.48], "O56": [2.04, 1.89, 5.3], "O57": [8.43, 5.36, 6.09], "O58": [6.29, 0.52, 5.81], "O59": [7.02, 4.96, 10.36], "O60": [2.82, 0.84, 9.75], "O61": [5.72, 6.28, 7.21], "O62": [6.14, 7.41, 10.08], "O63": [4.22, 3.69, 10.53], "O64": [6.76, 8.94, 2.45], "O65": [2.45, 5.96, 6.43], "O66": [1.06, 6.87, 9.0], "O67": [7.18, 8.17, 5.47], "O68": [4.83, 4.52, 2.15], "O69": [5.95, 9.24, 7.88], "O70": [6.26, 1.79, 1.43], "O71": [7.18, 6.3, 3.23], "O72": [4.48, 1.68, 3.42], "O73": [1.47, 9.47, 5.53], "O74": [0.13, 1.08, 10.25], "O75": [8.47, 7.42, 11.72], "O76": [7.66, 0.65, 3.5], "O77": [-0.36, 7.47, 6.56], "O78": [9.75, 10.63, 5.23], "O79": [3.97, 8.96, 9.68], "O80": [1.44, 9.65, 8.36], "O81": [11.18, 1.84, 2.84], "O82": [5.44, 1.08, 9.13], "O83": [4.58, 10.18, 1.33], "O84": [0.31, 4.06, 5.92], "O85": [2.0, 7.68, 3.3], "O86": [8.15, 7.33, 8.29], "O87": [9.11, 3.06, 1.6], "O88": [3.84, 8.24, 6.88], "O89": [8.72, 1.49, -0.64], "O90": [0.32, 3.55, 0.58], "Zn91": [0.23, 3.51, 7.78], "Zn92": [1.79, 2.4, -0.31], "Zn93": [9.68, 1.3, 8.42], "Zn94": [5.19, 4.44, 7.19], "Zn95": [7.72, 2.47, 2.73], "Zn96": [6.65, 0.99, 10.67], "Zn97": [2.66, 5.19, 8.29], "Zn98": [6.65, 1.21, 7.69], "Zn99": [10.31, 8.85, 5.02], "Zn100": [5.57, 8.6, 0.63], "Zn101": [10.29, 5.62, 5.32], "Zn102": [4.0, 2.49, 9.1], "Zn103": [2.89, 9.17, 4.14], "Zn104": [4.2, 6.64, 5.83], "Zn105": [10.15, 7.34, 8.29], "Li106": [0.14, 7.32, 4.57]}}, "gap_in_hse06_ev": 2.77, "gap_in_r2scan_ev": 1.57, "levels": [{"charges": "+1/0", "above_valence_edge_in_hse06_ev": null, "below_conduction_edge_in_hse06_ev": null, "notes_on_hse06": ["Here there is no value, as a carrier is spread over the cell at charge 0."]}], "states_in_hse06": [{"charge": "+1", "unpaired_electrons": 0, "lowest_of_the_charges_tried_at_fermi_levels": "throughout the gap", "formation_energy_in_r2scan_ev": -3.75, "correction_included_in_hse06_ev": 0.19, "bonds_of_the_added_Li": "O at 1.84, O at 1.96, O at 2.00, Zn at 2.48 Å", "unpaired_electrons_tried_in_either_method": [0], "starts": {"HSE06": 1, "r²SCAN": 6}, "largest_force_ev_per_angstrom": 0.025, "relaxed_positions_of_atoms_that_moved_over_0.15_angstrom": {"O32": [10.22, 5.41, 3.42], "O39": [10.01, 8.0, 3.29], "O67": [7.56, 8.08, 5.34], "O69": [6.03, 9.13, 7.73], "Zn99": [9.63, 8.69, 5.1], "Zn101": [10.18, 5.44, 5.47], "Li106": [0.54, 7.02, 4.22]}}, {"charge": "0", "unpaired_electrons": 1, "carriers": "some spread over the cell", "bonds_of_the_added_Li": "O at 1.84, O at 1.96, O at 1.99, Zn at 2.49 Å", "atoms_with_most_spin": [{"atom": "In27", "spin": 0.03, "from_the_added_atom_angstrom": 2.7, "bonds": "O at 2.10, O at 2.14, O at 2.15, O at 2.16, O at 2.21 Å"}], "other_minima": [{"uncorrected_energy_over_this_in_hse06_ev": 0.06, "unpaired_electrons": 1}], "unpaired_electrons_tried_in_either_method": [1], "starts": {"HSE06": 3, "r²SCAN": 12}, "largest_force_ev_per_angstrom": 0.019, "relaxed_positions_of_atoms_that_moved_over_0.15_angstrom": {"O32": [10.22, 5.41, 3.42], "O39": [10.01, 8.0, 3.3], "O67": [7.55, 8.09, 5.34], "O69": [6.04, 9.13, 7.73], "Zn99": [9.63, 8.69, 5.1], "Zn101": [10.18, 5.44, 5.47], "Li106": [0.55, 7.03, 4.22]}}]}